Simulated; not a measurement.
{"formula": "PdRh3Te8", "space_group": "C2/m", "property": "relaxed structure and formation energy", "method": {"name": "r²SCAN+rVV10", "program": "dft", "known_error": "On layered crystals in our tests, it missed measured formation enthalpies by 0.08 eV per atom and volumes by 1.9% on average. Its competing phases and elements may have used any of our builds. Put on one zero, their energies agreed within 0.13 meV per atom in nine of ten, but about one magnetic run in fifty ended in another state."}, "notes": ["A learned potential took the relaxation's first steps, and DFT finished it. No distortion of lower symmetry was looked for, except any that an order of spins or orbitals brings, so the crystal may be unstable against one.", "The values with spin–orbit coupling rest on a further run, with no atom moved. All the others leave it out.", "The hull is built from a list of measured and predicted phases of these elements, in the same method. Most of those were relaxed by a learned potential and then loosely by DFT, which in a few left the potential's cell as it was.", "In our tests the cohesive energies of 22 transition metals missed by 0.4 eV per atom on average, and a compound carries its elements' errors in proportion.", "The states at the Fermi level are averaged over about 0.1 eV.", "A label such as Rh1 counts that element's sites, in the structure's order.", "The formation energy is relative to fcc Pd (ferromagnetic in r²SCAN+rVV10, unlike the real metal; the moments lower that metal by about 10 meV per Pd atom), fcc Rh and trigonal Te.", "Our list of phases has no other structure of this formula, so none was compared."], "values": {"formation_energy_eV_per_atom": -0.428, "energy_above_hull_meV_per_atom": 18, "cohesive_energy_eV_per_atom": 3.92, "band_gap_eV": 0.0, "states_at_fermi_level_per_eV_per_atom": 0.43, "unenhanced_sommerfeld_coefficient_mJ_per_K2_per_mol_of_atoms": 1.01, "density_g_per_cm3": 8.22, "volume_Å3_per_atom": 24.18, "magnetic_order": "none", "formation_energy_with_spin_orbit_eV_per_atom": -0.425, "band_gap_with_spin_orbit_eV": 0.0, "states_at_fermi_level_with_spin_orbit_per_eV_per_atom": 0.42, "dimensions_of_bonding": 2, "is_polar": false, "nearest_neighbours_Å": {"Rh–Te": 2.64, "Pd–Te": 2.69}, "neighbours": {"Pd": "6 Te (4 at 2.69 and 2 at 2.71 Å) [PdTe₆ octahedron, angles 83 to 97°]", "Rh1": "6 Te (4 at 2.64 and 2 at 2.66 Å) [RhTe₆ octahedron, angles 83 to 97°]", "Rh2": "6 Te (4 at 2.64 and 2 at 2.66 Å) [RhTe₆ octahedron, angles 83 to 97°]", "Te1": "2 Rh at 2.64 Å and 1 Pd at 2.71 Å", "Te2": "3 Rh at 2.66 Å", "Te3": "2 Rh at 2.64 Å and 1 Pd at 2.69 Å"}, "shortest_distances_of_other_pairs_Å": {"Pd–Rh": 3.96, "Rh–Rh": 3.96}, "lowest_mixture_of_other_formulas": [{"formula": "RhTe2", "space_group": "C2/m", "share_of_atoms": 0.75, "formation_energy_eV_per_atom": -0.479, "structure_is_by_analogy": true}, {"formula": "PdTe2", "space_group": "P-3m1", "share_of_atoms": 0.25, "formation_energy_eV_per_atom": -0.349, "structure_is_from": "the Materials Project"}], "energy_above_that_mixture_meV_per_atom": 18}, "structure": {"cell": {"a": 10.654, "b": 7.932, "c": 8.659, "beta": 127.54}, "sites": [["Pd", "2a", 0, 0, 0], ["Rh", "2b", 0, 0.5, 0], ["Rh", "4f", 0.25, 0.25, 0.5], ["Te", "4i", 0.0429, 0, 0.3424], ["Te", "4i", 0.4591, 0, 0.6643], ["Te", "8j", 0.2108, 0.2541, 0.1677]], "relaxed_in": "r²SCAN+rVV10", "before_relaxation": {"source": "a calculated one from the Alexandria database", "space_group": "C2/m", "cell": {"a": 10.72, "b": 8.019, "c": 8.767, "beta": 127.6}, "sites": [["Pd", "2a", 0, 0, 0], ["Rh", "2b", 0, 0.5, 0], ["Rh", "4f", 0.25, 0.25, 0.5], ["Te", "4i", 0.0429, 0, 0.3407], ["Te", "4i", 0.4597, 0, 0.6666], ["Te", "8j", 0.2113, 0.2545, 0.1698]]}}, "notes_on_the_results": {"notes": ["Through its 6 Te, Pd shares edges with 6 Rh. Through its 6 Te, each Rh shares edges with 2 Pd and 4 Rh.", "The strongest bonds, judged by their lengths, form layers, and the shortest contact between those is Te–Te at 3.36 Å.", "The RhTe₂ in the mixture lies 24 meV per atom below a measured form, which is in space group Pa-3 (COD 4124648).", "No lower state came from starting with parallel or opposed spins."]}, "run_times": {"relaxation_and_ground_state": ["The learned potential PET-MAD, first guess at the structure, which DFT may not use (12 atoms): 14 s on 4 vCPUs (AMD EPYC).", "r²SCAN+rVV10 single point (12 atoms, 36 k-points, spin-polarised): 20 s on 4 vCPUs (AMD EPYC).", "r²SCAN+rVV10 single point, 9 runs (light settings): from 8 s (12 atoms, 128 k-points) to 44 s (24 atoms, 64 k-points, spin-polarised) on 16 vCPUs (AMD EPYC), summing to 2.9 min.", "r²SCAN+rVV10 relaxation, 2 runs (12 atoms): 26 s (144 k-points, 8 steps) and 30 s (320 k-points, 5 steps) on 16 vCPUs (AMD EPYC).", "r²SCAN+rVV10 single point with band energies (12 atoms, 150 k-points, bands at 227 k-points): 27 s on 16 vCPUs (AMD EPYC).", "r²SCAN+rVV10 single point with density of states (12 atoms, 75 k-points, 600-point k-mesh for the density of states): 22 s on 16 vCPUs (AMD EPYC).", "r²SCAN+rVV10+SOC single point with density of states (12 atoms, 75 k-points, 600-point k-mesh for the density of states): 66 s on 16 vCPUs (AMD EPYC).", "Together these used 94 vCPU-minutes."]}}